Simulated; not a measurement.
{"material": "Pbam Y₄C₅(110) on P-6m2 WC(11-20)", "family": "joints between two conductors", "design": {"substrate": "WC", "film": "Y4C5", "fit": 1}, "method": "One abrupt interface between two stoichiometric slabs in vacuum, at 0 K, with the film strained to the substrate. Indices are on the axes of each space group's standard setting. Each crystal was relaxed beforehand in r²SCAN+rVV10 in VASP. The learned potential PET-MAD ranked its faces and endings, and with D3 chose the arrangement, and but for magnetic metals and some other magnets set the film's thinning and inner displacements and each slab's far face, which DFT holds as they are. r²SCAN+rVV10 in our DFT code (PAW, 480 eV, dipole correction) relaxed up to 6 Å on each side of the interface, and the same atoms of each slab alone, for up to three pairs of endings. The values are those of the pair with the highest work of separation less the cost of its two cuts, which is the potential's less what the bare slabs gain in DFT.", "check_against_measurements": {"summary": "The works were compared with published values for 30 pairs. The 6 pairs of solid elements, whose values rest on estimated surface energies, were 0.27 J/m² off (root mean square), but the 24 of a metal on a carbide, nitride or boride, mostly measured as liquid drops and then raised by 28% (the median by which the solid metals' calculated surface energies exceed their liquids' measured surface tensions), were 1.3 J/m² too high on average, and their differences hardly beat predicting none (1.15 against 1.26 J/m²). The work functions of 41 faces, nearly all of elements, were 0.31 eV off, and 0.11 eV too low on average. Works between other compounds, and the distance, are unchecked. About a fifth of the library was added after this comparison: most of its magnets, ordered alloys and semimetals, every crystal of over 24 atoms, and those with Pr, Nd or a noble gas.", "properties": {"work of separation": {"bar": "missed, with an error in a change of 1.18 J/m², against a bar of 0.45 and 1.44 for predicting no change", "least_change_taken_as_resolved": "1.45 J/m²"}, "contact potential": {"bar": "missed, with an error in a change of 0.41 eV, against a bar of 0.30 and 0.82 for predicting no change", "least_change_taken_as_resolved": "0.45 eV"}}}, "warnings": ["Nothing tests how far the two crystals would react in time, or whether this interface could be grown. Other faces, endings or oxygen contents can give very different values."], "caution": "Some of these results are doubtful; see the notes after them.", "substrate": {"formula": "WC", "space_group": "P-6m2", "lattice_lengths_A": [2.905, 2.905, 2.833], "face": "(11-20)", "cells_in_the_ending": 1, "outer_planes_before_relaxing": "WC, WC at 1.5 Å, WC at 2.9 Å", "on_the_relaxed_bare_face": "each element's outermost atom lies at a depth of 0.0 Å for W and 0.1 Å for C", "bare_work_function_eV": 4.78}, "film": {"formula": "Y4C5", "space_group": "Pbam", "lattice_lengths_A": [6.567, 11.939, 3.661], "face": "(110)", "cells_in_the_ending": 1, "outer_planes_before_relaxing": "C, C at 0.4 Å, Y₂ at 0.8 Å, YC at 1.3 Å", "on_the_relaxed_bare_face": "each element's outermost atom lies at a depth of 0.0 Å for C and 0.7 Å for Y", "note": "The lattice lengths are the unstrained crystal's, and the bare levels the strained film's.", "bare_work_function_eV": 3.59}, "fit": "2 cells of Y₄C₅(110) on 7 of WC(11-20), with [001] along [1-10-2], in 99.8 Å² and 184 atoms; the film is strained by +3.7% and −3.6% in the plane and +0.5% along its normal", "values": {"work_of_separation_J_per_m2": 2.99, "shortest_distance_across_A": 1.47, "contact_potential_eV": -1.2}, "standard_errors": {}, "definitions": {"work_of_separation_J_per_m2": "The energy to part the interface into two relaxed slabs, with the film still strained.", "shortest_distance_across_A": "The shortest distance between an atom of the substrate and one of the film.", "contact_potential_eV": "The film's work function less the substrate's, on the bare faces that join."}, "search": ["the learned potential PET-MAD, with D3's dispersion, relaxed 32 placings, and has a work of separation of 3.13 J/m² for this one", "WC ends, before relaxing and in one cell of its face, in WC, WC at 1.5 Å, WC at 2.9 Å", "Y₄C₅ ends, before relaxing and in one cell of its face, in C, C at 0.4 Å, Y₂ at 0.8 Å, YC at 1.3 Å"], "other_endings": [], "bonding": "shortest distance across 1.47 Å (C–C, the film's atom first); contacts within 1.17 times their covalent radii and 0.7 Å of both atoms' shortest: C–C 2.0 per nm² at 1.47 Å, C–W 6.0 per nm² at 2.04–2.30 Å, Y–C 5.0 per nm² at 2.48–2.78 Å, Y–W 2.0 per nm² at 2.73–2.88 Å", "structure": {"cell_A": [[-5.666, 5.031, 0.0], [-8.499, -10.063, 0.0], [0.0, 0.0, 35.84]], "symbols": "W C W C W C W C W C W C W C W C W C W C W C W C W C W C W C W C W C W C W C W C W C W C W C W C W C W C W C W C W C W C W C W C W C W C W C W C W C W C W C W C W C W C W C W C W C W C W C W C W C W C W C W C W C W C W C W C C C Y Y C Y C Y C C Y C Y C Y Y C C C C Y Y C Y C Y C C Y C Y C Y Y C C C C Y Y C Y C Y C C Y C Y C Y Y C C C C Y Y C Y C Y C C Y C Y C Y Y C C", "substrate_atoms": 112, "positions_from_the_learned_potential_A": [[-11.33, -2.61, 6.93], [-9.91, -4.07, 6.97], [-11.33, -5.03, 8.23], [-9.92, -1.67, 8.26], [-11.33, -2.51, 9.73], [-9.92, -4.2, 9.73], [-11.33, -5.03, 11.18], [-9.92, -1.68, 11.18], [-11.33, -2.52, 12.65], [-9.91, -4.19, 12.64], [-11.33, -5.02, 14.08], [-9.91, -1.69, 14.1], [-11.33, -2.51, 15.6], [-9.94, -4.18, 15.58], [-11.39, -5.08, 17.03], [-9.91, -1.58, 16.96], [-8.5, -2.61, 6.93], [-7.08, -4.07, 6.97], [-8.5, -5.03, 8.23], [-7.08, -1.67, 8.26], [-8.5, -2.51, 9.73], [-7.08, -4.2, 9.73], [-8.5, -5.03, 11.18], [-7.08, -1.68, 11.18], [-8.5, -2.52, 12.65], [-7.09, -4.2, 12.64], [-8.5, -5.02, 14.09], [-7.09, -1.68, 14.1], [-8.49, -2.52, 15.63], [-7.09, -4.19, 15.55], [-8.5, -5.14, 16.87], [-7.06, -1.6, 16.97], [-2.83, -2.61, 6.93], [-7.08, 0.96, 6.97], [-8.5, 0.01, 8.23], [-1.42, -1.67, 8.26], [-2.83, -2.51, 9.73], [-7.08, 0.84, 9.73], [-8.5, -0.0, 11.18], [-7.08, 3.35, 11.18], [-2.83, -2.52, 12.64], [-7.08, 0.83, 12.63], [-8.49, -0.0, 14.08], [-7.09, 3.35, 14.09], [-2.83, -2.54, 15.53], [-7.06, 0.86, 15.52], [-8.46, -0.03, 16.89], [-7.06, 3.22, 17.14], [-5.67, -2.61, 6.93], [-4.25, -4.07, 6.97], [-5.66, -5.03, 8.23], [-4.25, -1.67, 8.26], [-5.67, -2.51, 9.73], [-4.25, -4.2, 9.73], [-5.66, -5.03, 11.18], [-4.25, -1.68, 11.18], [-5.67, -2.52, 12.65], [-4.25, -4.2, 12.63], [-5.66, -5.03, 14.08], [-4.26, -1.68, 14.09], [-5.68, -2.51, 15.59], [-4.22, -4.18, 15.52], [-5.62, -5.09, 16.87], [-4.27, -1.65, 16.91], [-5.67, 2.42, 6.93], [-4.25, 0.96, 6.97], [-5.66, 0.01, 8.23], [-4.25, 3.36, 8.26], [-5.67, 2.53, 9.73], [-4.25, 0.84, 9.73], [-5.66, -0.0, 11.18], [-4.25, 3.35, 11.18], [-5.66, 2.51, 12.65], [-4.25, 0.83, 12.64], [-5.66, -0.0, 14.09], [-4.24, 3.34, 14.09], [-5.64, 2.49, 15.58], [-4.25, 0.82, 15.57], [-5.66, -0.01, 17.04], [-4.25, 3.42, 16.97], [-2.83, 2.42, 6.93], [-1.42, 0.96, 6.97], [-2.83, 0.01, 8.23], [-9.92, -6.7, 8.26], [-11.33, -7.54, 9.73], [-1.42, 0.84, 9.73], [-2.83, -0.0, 11.18], [-9.92, -6.71, 11.18], [-2.83, 2.51, 12.64], [-1.42, 0.83, 12.63], [-2.84, 0.0, 14.08], [-9.92, -6.71, 14.09], [-2.83, 2.51, 15.59], [-1.46, 0.86, 15.51], [-2.78, -0.15, 16.93], [-9.95, -6.61, 16.87], [-8.5, -7.64, 6.93], [-12.75, -4.07, 6.97], [-8.5, -10.06, 8.23], [-7.08, -6.7, 8.26], [-8.5, -7.54, 9.73], [-12.75, -4.2, 9.73], [-14.16, -5.03, 11.18], [-7.08, -6.71, 11.18], [-8.5, -7.55, 12.65], [-12.75, -4.2, 12.63], [-8.5, -10.06, 14.06], [-7.08, -6.71, 14.08], [-8.5, -7.55, 15.58], [-12.71, -4.17, 15.53], [-5.69, 4.94, 16.71], [-7.06, -6.59, 16.86], [-5.41, 4.37, 28.83], [-6.23, 3.41, 28.91], [-6.34, -5.54, 28.28], [-7.77, 1.62, 28.23], [-9.27, -0.16, 27.84], [-12.5, -4.0, 27.78], [-9.98, -1.05, 27.15], [-1.71, -0.04, 27.22], [-7.49, -6.88, 26.69], [-3.24, -1.84, 26.71], [-4.78, -3.63, 26.08], [-13.55, -5.21, 26.08], [-11.01, -2.26, 25.43], [-5.67, 4.1, 25.18], [-7.28, 2.16, 24.98], [-8.6, -8.17, 24.83], [-8.78, 0.42, 24.47], [-9.6, -0.53, 24.03], [-11.99, -3.43, 23.44], [-12.81, -4.4, 23.02], [-4.53, -3.33, 22.64], [-5.8, 3.93, 22.53], [-7.47, 1.99, 22.44], [-10.59, -1.74, 22.07], [-8.02, 1.4, 21.41], [-8.34, -7.94, 21.46], [-5.67, -4.73, 20.98], [-1.31, 0.37, 20.93], [-2.86, -1.31, 20.26], [-12.0, -3.5, 19.95], [-9.15, 0.11, 19.79], [-11.79, -4.14, 18.79], [-5.3, 4.37, 19.33], [-6.83, -6.11, 19.34], [-6.82, 2.34, 18.3], [-7.3, 1.01, 18.33], [-2.57, 1.85, 28.83], [-3.4, 0.9, 28.91], [-9.17, -3.02, 28.28], [-4.93, -0.89, 28.23], [-6.44, -2.67, 27.84], [-9.67, -6.51, 27.78], [-7.15, -3.56, 27.15], [-4.55, 2.47, 27.22], [-10.32, -4.37, 26.69], [-6.07, 0.68, 26.71], [-7.61, -1.11, 26.08], [-10.72, -7.73, 26.08], [-8.18, -4.78, 25.43], [-2.84, 1.58, 25.18], [-4.45, -0.35, 24.98], [-11.44, -5.65, 24.83], [-5.95, -2.09, 24.47], [-6.77, -3.04, 24.03], [-9.18, -5.95, 23.44], [-10.0, -6.91, 23.02], [-7.32, -0.78, 22.61], [-2.99, 1.42, 22.44], [-4.63, -0.57, 22.23], [-7.79, -4.12, 22.02], [-5.21, -1.26, 21.26], [-11.14, -5.37, 21.41], [-8.48, -2.03, 20.81], [-4.18, 2.92, 20.86], [-5.69, 1.14, 20.18], [-8.88, -5.32, 20.35], [-6.21, -2.51, 19.34], [-9.43, -6.36, 19.81], [-2.51, 2.12, 18.94], [-9.54, -3.17, 18.9], [-4.07, 0.21, 18.57], [-4.26, -1.28, 18.31]], "relaxed_positions_A": [[-11.33, -2.61, 6.93], [-9.91, -4.07, 6.97], [-11.33, -5.03, 8.23], [-9.92, -1.67, 8.26], [-11.33, -2.51, 9.73], [-9.92, -4.2, 9.73], [-11.33, -5.03, 11.18], [-9.92, -1.68, 11.18], [-11.33, -2.52, 12.64], [-9.92, -4.18, 12.63], [-11.33, -5.03, 14.07], [-9.91, -1.69, 14.1], [-11.33, -2.51, 15.57], [-9.92, -4.19, 15.58], [-11.38, -5.03, 17.02], [-9.92, -1.55, 16.91], [-8.5, -2.61, 6.93], [-7.08, -4.07, 6.97], [-8.5, -5.03, 8.23], [-7.08, -1.67, 8.26], [-8.5, -2.51, 9.73], [-7.08, -4.2, 9.73], [-8.5, -5.03, 11.18], [-7.08, -1.68, 11.18], [-8.5, -2.52, 12.64], [-7.08, -4.19, 12.63], [-8.5, -5.03, 14.08], [-7.08, -1.68, 14.11], [-8.5, -2.52, 15.59], [-7.09, -4.18, 15.54], [-8.48, -5.1, 16.98], [-7.08, -1.6, 17.0], [-2.83, -2.61, 6.93], [-7.08, 0.96, 6.97], [-8.5, 0.01, 8.23], [-1.42, -1.67, 8.26], [-2.83, -2.51, 9.73], [-7.08, 0.84, 9.73], [-8.5, -0.0, 11.18], [-7.08, 3.35, 11.18], [-2.84, -2.51, 12.63], [-7.08, 0.84, 12.63], [-8.5, -0.0, 14.06], [-7.09, 3.35, 14.09], [-2.84, -2.52, 15.53], [-7.08, 0.86, 15.51], [-8.49, -0.03, 16.89], [-7.07, 3.29, 17.06], [-5.67, -2.61, 6.93], [-4.25, -4.07, 6.97], [-5.66, -5.03, 8.23], [-4.25, -1.67, 8.26], [-5.67, -2.51, 9.73], [-4.25, -4.2, 9.73], [-5.66, -5.03, 11.18], [-4.25, -1.68, 11.18], [-5.67, -2.51, 12.64], [-4.25, -4.19, 12.62], [-5.66, -5.02, 14.07], [-4.25, -1.68, 14.09], [-5.68, -2.49, 15.61], [-4.21, -4.15, 15.5], [-5.62, -5.05, 16.86], [-4.28, -1.6, 16.93], [-5.67, 2.42, 6.93], [-4.25, 0.96, 6.97], [-5.66, 0.01, 8.23], [-4.25, 3.36, 8.26], [-5.67, 2.53, 9.73], [-4.25, 0.84, 9.73], [-5.66, -0.0, 11.18], [-4.25, 3.35, 11.18], [-5.67, 2.51, 12.64], [-4.25, 0.84, 12.63], [-5.67, -0.0, 14.08], [-4.25, 3.35, 14.09], [-5.66, 2.51, 15.56], [-4.27, 0.83, 15.55], [-5.67, 0.06, 17.02], [-4.27, 3.48, 16.93], [-2.83, 2.42, 6.93], [-1.42, 0.96, 6.97], [-2.83, 0.01, 8.23], [-9.92, -6.7, 8.26], [-11.33, -7.54, 9.73], [-1.42, 0.84, 9.73], [-2.83, -0.0, 11.18], [-9.92, -6.71, 11.18], [-2.84, 2.52, 12.64], [-1.42, 0.84, 12.62], [-2.84, 0.0, 14.06], [-9.92, -6.71, 14.09], [-2.84, 2.53, 15.58], [-1.45, 0.86, 15.5], [-2.8, -0.07, 16.9], [-9.98, -6.61, 16.87], [-8.5, -7.64, 6.93], [-12.75, -4.07, 6.97], [-8.5, -10.06, 8.23], [-7.08, -6.7, 8.26], [-8.5, -7.54, 9.73], [-12.75, -4.2, 9.73], [-14.16, -5.03, 11.18], [-7.08, -6.71, 11.18], [-8.5, -7.54, 12.64], [-12.75, -4.19, 12.63], [-8.5, -10.06, 14.06], [-7.09, -6.71, 14.08], [-8.51, -7.51, 15.58], [-12.72, -4.17, 15.52], [-5.69, 4.99, 16.77], [-7.03, -6.56, 16.82], [-5.33, 4.28, 28.84], [-6.15, 3.33, 28.92], [-6.26, -5.62, 28.29], [-7.69, 1.54, 28.24], [-9.19, -0.24, 27.85], [-12.43, -4.08, 27.8], [-9.91, -1.13, 27.16], [-1.64, -0.13, 27.24], [-7.41, -6.97, 26.7], [-3.16, -1.92, 26.72], [-4.7, -3.71, 26.09], [-13.48, -5.3, 26.09], [-10.93, -2.35, 25.44], [-5.59, 4.01, 25.19], [-7.21, 2.08, 24.99], [-8.53, -8.26, 24.84], [-8.71, 0.34, 24.48], [-9.53, -0.61, 24.05], [-11.91, -3.5, 23.49], [-12.71, -4.46, 23.04], [-4.42, -3.36, 22.66], [-5.73, 3.88, 22.53], [-7.36, 1.95, 22.51], [-10.51, -1.82, 22.09], [-7.87, 1.37, 21.44], [-8.24, -7.95, 21.54], [-5.59, -4.78, 20.94], [-1.24, 0.4, 20.89], [-2.66, -1.38, 20.07], [-11.85, -3.53, 20.04], [-9.0, 0.07, 19.86], [-11.68, -4.1, 18.82], [-5.1, 4.48, 19.39], [-6.66, -6.27, 19.26], [-6.79, 2.34, 18.15], [-7.29, 1.03, 18.33], [-2.5, 1.77, 28.84], [-3.32, 0.81, 28.92], [-9.1, -3.11, 28.29], [-4.86, -0.98, 28.24], [-6.36, -2.76, 27.85], [-9.59, -6.6, 27.8], [-7.07, -3.65, 27.16], [-4.47, 2.39, 27.24], [-10.25, -4.45, 26.7], [-5.99, 0.59, 26.72], [-7.54, -1.2, 26.09], [-10.64, -7.81, 26.09], [-8.1, -4.86, 25.44], [-2.76, 1.5, 25.19], [-4.37, -0.44, 24.99], [-11.36, -5.74, 24.84], [-5.87, -2.18, 24.48], [-6.69, -3.13, 24.05], [-9.11, -6.03, 23.52], [-9.93, -6.97, 23.04], [-7.22, -0.84, 22.65], [-2.91, 1.36, 22.42], [-4.54, -0.65, 22.39], [-7.72, -4.29, 21.97], [-5.03, -1.2, 21.29], [-11.03, -5.41, 21.47], [-8.35, -2.16, 20.86], [-4.06, 2.92, 20.88], [-5.6, 1.15, 20.12], [-8.83, -5.43, 18.96], [-6.06, -2.54, 19.4], [-8.96, -5.86, 20.21], [-2.3, 2.16, 18.97], [-9.47, -3.04, 18.85], [-4.0, 0.33, 18.53], [-4.27, -1.16, 18.33]], "largest_force_eV_per_A": 0.044}, "notes_on_the_results": {"warnings": ["The joined cell has rearranged, moving an atom of C in Y₄C₅ by 1.3 Å, and another search could end elsewhere."]}, "run_times": ["structure search with the learned potential PET-MAD and D3 (184 atoms): 529 s on 16 vCPUs (AMD EPYC).", "r²SCAN+rVV10 relaxation of a slab in our DFT code, 3 runs (72 to 184 atoms): 93 to 534 s each on 16 vCPUs (AMD EPYC, Intel Xeon).", "r²SCAN+rVV10 single point of a slab in our DFT code (184 atoms): 222 s on 60 vCPUs (AMD EPYC).", "r²SCAN+rVV10 single point of a slab in our DFT code, 2 runs (72 to 112 atoms): 35 to 107 s each on 16 vCPUs (AMD EPYC, Intel Xeon)."]}